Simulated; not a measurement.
{"formula": "MgPd5Zn6", "space_group": "Immm", "property": "orbital make-up of the electronic states", "method": {"name": "r²SCAN, with Löwdin's projections of the states", "program": "our DFT code", "known_error": "In our tests on 61 crystals, our DFT code and VASP agreed within 0.05 eV on a centre and 1 point on a share nine times in ten, but another choice of orbitals often changes a share by 10 to 60% of itself, and typically moves a centre by 0.1 eV, or by 0.3 for an early metal's d and 0.7 for a metal's p."}, "notes": ["Our DFT code projects the states on free atoms' orbitals, made orthogonal by Löwdin's method, and our own script averages over energy, so counts and shares are approximate.", "A shell's centre is the mean energy of the middle 80% of its filled states, over all its element's atoms, and its marks are the means around their 10% and 90% points. Its count includes its share of the bonds, so a formally empty shell has one too.", "In our tests against measurement (in arXiv:1505.05245 and arXiv:2007.11150), r²SCAN put the d states of Zn and Cd 1.6 to 3.2 eV too high.", "Energies are from the Fermi level, and states are counted down to −12 eV, or −17 for Zn 3d. A shell may have gaps between its marks, so its centre is a mean and needn't be a level. Weight in a distant band can pull a mark far out, and the centre too.", "Densities of states are of both spins, and are converged to about 5%, except beside narrow peaks and in dips. Those at the Fermi level are averaged over about 0.1 eV, so beside a steep edge they take in its tail."], "caution": "Some of these results are doubtful; see the notes after them.", "values": {"filled_shells": {"Pd 4d": {"electrons_per_atom": 9.6, "centre_eV": -3.34, "lower_mark_eV": -5.4, "upper_mark_eV": -2.1}, "Zn 3d": {"electrons_per_atom": 10.0, "centre_eV": -7.56, "lower_mark_eV": -7.9, "upper_mark_eV": -6.9}}, "states_at_the_fermi_level_per_eV_per_atom": 0.35, "mean_states_per_eV_per_atom_in_ranges_from_the_fermi_level": {"−1.5 to 0 eV": 0.28, "−0.3 to 0 eV": 0.35, "0 to 0.3 eV": 0.33, "0 to 1.5 eV": 0.27}, "shares_at_the_fermi_level_percent": {"Pd 4d": 27, "Zn 3d": 1, "the rest": 72}, "states_at_the_fermi_level_per_eV_per_atom_of_its_element": {"Pd 4d": 0.23, "Zn 3d": 0.007}}, "structure": {"cell": {"a": 4.076, "b": 6.976, "c": 12.099}, "sites": [["Mg", "2a", 0, 0, 0], ["Pd", "2d", 0.5, 0, 0.5], ["Pd", "4i", 0, 0, 0.326], ["Pd", "4j", 0.5, 0, 0.1507], ["Zn", "4h", 0, 0.2261, 0.5], ["Zn", "8l", 0, 0.264, 0.1734]], "relaxed_in": "r²SCAN", "starting_structure": "a calculated one from the Alexandria database"}, "ground_state": {"method": "r²SCAN", "program": "our DFT code", "energy_above_hull_meV_per_atom": 32, "magnetic_order": "none"}, "notes_on_the_results": {"notes": ["Within 1.5 eV of the Fermi level the density of states, per eV and atom and averaged over about 0.1 eV, is highest (0.36) at the lower end of that range. Within 1.5 eV of the Fermi level it is lowest (0.23) at +1.35 eV.", "The rest of the states lies in shells that aren't named, such as most elements' outer s, or in no orbital, as between the atoms. At the Fermi level it is so large that the named shells are a poor description. Most metals' empty p shells aren't projected on, so their neighbours' counts and shares take in part of that weight.", "The remaining notes are on the crystal's structure and ground state.", "The crystal's relaxation moved far from the starting structure."]}, "run_times": {"this_property": ["Our DFT code, r²SCAN single point with density of states (12 atoms, 9×9×9 k-mesh, 17×17×17 k-mesh for the density of states): 1.7 min on 16 vCPUs (Intel Xeon)."]}}